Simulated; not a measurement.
{"formula": "Zr11Ir4Zn9", "space_group": "Cmmm", "property": "Mössbauer parameters", "of": {"nucleus": "193Ir"}, "method": {"name": "r²SCAN", "program": "dft", "known_error": "These runs use the DFT code's usual PAW data, as the ground state did."}, "notes": ["The hyperfine field rests on the calculated magnetic order, leaves out its orbital and dipolar parts, which can be as large, and isn't given as a value. It has hardly been tested at this nucleus, and may be several times off.", "Spin–orbit coupling is left out, which can move the gradients at and beside Ir. In our tests it moved some heavy elements' by next to nothing, and Bi's in Bi₂Se₃ by over half.", "The gradients are those of the magnetic state, whose order, uneven filling of the orbitals or slight distortion can give a site a gradient or an asymmetry that the structure's symmetry forbids.", "The remaining notes are on the crystal's structure and ground state.", "r²SCAN can give a metal moments that are too large, or that the real one lacks, and can choose the wrong order."], "caution": "The crystal's structure or ground state is in some doubt; see the notes after the results.", "values": {"sites": {"Ir": {"isomer_shift_mm_per_s": 2.4, "quadrupole_splitting_mm_per_s": 5.58, "Vzz_1e21_V_per_m2": 34.1, "asymmetry": 0.61, "Vzz_axis": "along c", "contact_hyperfine_field_T": null}}}, "structure": {"cell": {"a": 13.289, "b": 20.148, "c": 3.321}, "sites": [["Zr", "2a", 0, 0, 0], ["Zr", "4g", 0.2961, 0, 0], ["Zr", "4i", 0, 0.1644, 0], ["Zr", "4i", 0, 0.3668, 0], ["Zr", "8p", 0.2329, 0.1723, 0], ["Ir", "8q", 0.156, 0.3979, 0.5], ["Zn", "2c", 0.5, 0, 0.5], ["Zn", "8q", 0.1043, 0.2636, 0.5], ["Zn", "8q", 0.1386, 0.0705, 0.5]], "relaxed_in": "r²SCAN", "starting_structure": "a calculated one from the Alexandria database"}, "ground_state": {"method": "r²SCAN", "program": "dft", "energy_above_hull_meV_per_atom": 50, "magnetic_order": "ferromagnetic", "kind_of_order_is_decided_in_this_method": false}, "notes_on_the_results": {"notes": ["The parameters are for atoms at rest. Velocities are for the γ ray of 73 keV. The splitting has the sign of eQVzz, for the ground level's tabulated quadrupole moment Q of +751 mb (Stone, IAEA, INDC(NDS)-0833, 2021).", "At Ir the calculation gives a contact hyperfine field of −3.5 T, counted as positive along the crystal's net spin moment.", "By Löwdin's projections in the DFT code, Ir's d orbitals hold 8.06 electrons, and dxy + dx²−y² − (dxz + dyz)/2 − dz² is +0.02, with z along the axis of Vzz. These counts move charge from anions to cations, so they compare only between sites with like neighbours, and to about 0.03 electron. A positive imbalance makes Vzz more positive, but uneven p orbitals, which aren't counted, often outweigh it.", "The isomer shift is against Ir metal, from the density at the nucleus by a straight line that is fitted to the measured shifts of 7 sites. So few sites make the known error itself unsure, and five of them are complex ions, which we calculated in salts of our own choice.", "The remaining notes are on the crystal's structure and ground state.", "The magnetic order is undecided, since the lowest states are too close to rank with confidence."]}, "run_times": {"this_property": ["r²SCAN single point with electric field gradients (24 atoms, 480 k-points, spin-polarised): 4.1 min on 16 vCPUs (Intel Xeon).", "r²SCAN single point with electric field gradients on a coarser k-mesh as a check (24 atoms, 216 k-points, spin-polarised): 2.5 min on 16 vCPUs (Intel Xeon).", "r²SCAN single point (24 atoms, 208 k-points, spin-polarised): 2.3 min on 16 vCPUs (Intel Xeon).", "Together these used 2.4 vCPU-hours."]}}